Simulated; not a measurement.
{"formula": "Cu4AuBi", "space_group": "F-43m", "property": "relaxed structure and formation energy", "method": {"name": "r²SCAN", "program": "dft", "known_error": "On alloys and other crystals with few anions or none in our tests, it missed measured formation enthalpies by 0.05 eV per atom and volumes by 1.5% on average. Its competing phases and elements may have used any of our builds. Put on one zero, their energies agreed within 0.13 meV per atom in nine of ten, but about one magnetic run in fifty ended in another state."}, "notes": ["A learned potential took the relaxation's first steps, and DFT finished it. No distortion of lower symmetry was looked for, except any that an order of spins or orbitals brings, so the crystal may be unstable against one.", "The values with spin–orbit coupling rest on a further run, with no atom moved. All the others leave it out. In our tests on four compounds of Pb, formation energies lay 0.12 eV per atom below measured enthalpies on average without the coupling, and 0.03 below with it.", "The hull is built from a list of measured and predicted phases of these elements, in the same method. Most of those were relaxed by a learned potential and then loosely by DFT, which in a few left the potential's cell as it was.", "In our tests the cohesive energies of 22 transition metals missed by 0.4 eV per atom on average, and a compound carries its elements' errors in proportion.", "Without spin–orbit coupling, which lowers free atoms of Tl, Pb, Bi and Po, the cohesive energy is too high.", "The states at the Fermi level are averaged over about 0.1 eV.", "The formation energy is relative to fcc Cu, fcc Au and rhombohedral Bi.", "Our list of phases has no other structure of this formula, so none was compared."], "structure": {"cell": {"a": 7.114}, "sites": [["Cu", "16e", 0.6258, 0.6258, 0.6258], ["Au", "4a", 0, 0, 0], ["Bi", "4c", 0.25, 0.25, 0.25]], "relaxed_in": "r²SCAN", "before_relaxation": {"source": "a calculated one from the Alexandria database", "space_group": "F-43m", "cell": {"a": 7.201}, "sites": [["Cu", "16e", 0.6257, 0.6257, 0.6257], ["Au", "4a", 0, 0, 0], ["Bi", "4c", 0.25, 0.25, 0.25]]}}, "values": {"formation_energy_eV_per_atom": 0.123, "energy_above_hull_meV_per_atom": 151, "cohesive_energy_eV_per_atom": 3.42, "band_gap_eV": 0.0, "states_at_fermi_level_per_eV_per_atom": 0.24, "unenhanced_sommerfeld_coefficient_mJ_per_K2_per_mol_of_atoms": 0.56, "density_g_per_cm3": 12.18, "volume_Å3_per_atom": 15.0, "magnetic_order": "none", "formation_energy_with_spin_orbit_eV_per_atom": 0.156, "band_gap_with_spin_orbit_eV": 0.0, "states_at_fermi_level_with_spin_orbit_per_eV_per_atom": 0.24, "dimensions_of_bonding": 3, "is_polar": false, "nearest_neighbours_Å": {"Cu–Cu": 2.5, "Cu–Au": 2.95, "Cu–Bi": 2.95}, "neighbours": {"Cu": "6 Cu (3 at 2.50 and 3 at 2.53 Å), 3 Au at 2.95 Å and 3 Bi at 2.95 Å [icosahedron]", "Au": "12 Cu at 2.95 Å and 4 Bi at 3.08 Å", "Bi": "12 Cu at 2.95 Å and 4 Au at 3.08 Å"}, "lowest_mixture_of_other_formulas": [{"formula": "Cu3Au", "space_group": "Pm-3m", "share_of_atoms": 0.667, "formation_energy_eV_per_atom": -0.041, "structure_is_from": "the Materials Project"}, {"formula": "Bi", "share_of_atoms": 0.167}, {"formula": "Cu", "share_of_atoms": 0.167}], "energy_above_that_mixture_meV_per_atom": 151}, "notes_on_the_results": {"notes": ["No lower state came from starting with parallel spins.", "Its electrons could fill whole bands, but these overlap the next by at least 1.99 eV."]}, "run_times": {"relaxation_and_ground_state": ["The learned potential PET-MAD, first guess at the structure, which DFT may not use (6 atoms): 9 s on 4 vCPUs (AMD EPYC).", "r²SCAN single point, 5 runs (6 atoms): from 3 s (7×7×7 k-mesh, light settings) to 7 s (1,024 k-points) on 4 vCPUs (AMD EPYC), summing to 25 s.", "r²SCAN relaxation (6 atoms, 432 k-points, 4 steps): 7 s on 4 vCPUs (AMD EPYC).", "r²SCAN single point with band energies (6 atoms, 8×8×8 k-mesh, bands at 96 k-points): 18 s on 4 vCPUs (AMD EPYC).", "r²SCAN single point with density of states (6 atoms, 6×6×6 k-mesh, 12×12×12 k-mesh for the density of states): 11 s on 4 vCPUs (AMD EPYC).", "r²SCAN+SOC single point with density of states (6 atoms, 6×6×6 k-mesh, 12×12×12 k-mesh for the density of states): 11 s on 16 vCPUs (AMD EPYC).", "Together these used 7.6 vCPU-minutes."]}}